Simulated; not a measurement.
{"formula": "MoPd2Au", "space_group": "R-3m", "property": "orbital make-up of the electronic states", "method": {"name": "r²SCAN, with Löwdin's projections of the states", "program": "our DFT code", "known_error": "In our tests on 61 crystals, our DFT code and VASP agreed within 0.05 eV on a centre and 1 point on a share nine times in ten, but another choice of orbitals often changes a share by 10 to 60% of itself, and typically moves a centre by 0.1 eV, or by 0.3 for an early metal's d and 0.7 for a metal's p."}, "notes": ["Our DFT code projects the states on free atoms' orbitals, made orthogonal by Löwdin's method, and our own script averages over energy, so counts and shares are approximate.", "A shell's centre is the mean energy of the middle 80% of its filled states, over all its element's atoms, and its marks are the means around their 10% and 90% points. Its count includes its share of the bonds, so a formally empty shell has one too.", "Energies are from the Fermi level, and states are counted down to −12 eV, or −17 for Mo 4d. A shell may have gaps between its marks, so its centre is a mean and needn't be a level. Weight in a distant band can pull a mark far out, and the centre too.", "Densities of states are of both spins, and are converged to about 5%, except beside narrow peaks and in dips. Those at the Fermi level are averaged over about 0.1 eV, so beside a steep edge they take in its tail.", "The rest of the states lies in shells that aren't named, such as most elements' outer s, or in no orbital, as between the atoms. Most metals' empty p shells aren't projected on, so their neighbours' counts and shares take in part of that weight.", "These states are calculated without spin–orbit coupling, which would split Au 5d."], "values": {"filled_shells": {"Mo 4d": {"electrons_per_atom": 5.1, "centre_eV": -2.72, "lower_mark_eV": -5.0, "upper_mark_eV": -0.4}, "Pd 4d": {"electrons_per_atom": 9.3, "centre_eV": -3.09, "lower_mark_eV": -5.1, "upper_mark_eV": -1.1}, "Au 5d": {"electrons_per_atom": 9.7, "centre_eV": -4.46, "lower_mark_eV": -6.4, "upper_mark_eV": -2.1}}, "states_at_the_fermi_level_per_eV_per_atom": 1.0, "mean_states_per_eV_per_atom_in_ranges_from_the_fermi_level": {"−1.5 to 0 eV": 0.82, "−0.3 to 0 eV": 0.82, "0 to 0.3 eV": 0.71, "0 to 1.5 eV": 0.64}, "shares_at_the_fermi_level_percent": {"Mo 4d": 44, "Pd 4d": 41, "Au 5d": 3, "the rest": 11}, "states_at_the_fermi_level_per_eV_per_atom_of_its_element": {"Mo 4d": 1.77, "Pd 4d": 0.82, "Au 5d": 0.14}}, "structure": {"cell": {"a": 2.797, "c": 27.738}, "sites": [["Mo", "3a", 0, 0, 0], ["Pd", "6c", 0, 0, 0.2539], ["Au", "3b", 0, 0, 0.5]], "relaxed_in": "r²SCAN", "starting_structure": "a calculated one from the Alexandria database"}, "ground_state": {"method": "r²SCAN", "program": "our DFT code", "energy_above_hull_meV_per_atom": 58, "magnetic_order": "none"}, "notes_on_the_results": {"notes": ["Within 1.5 eV of the Fermi level the density of states, per eV and atom and averaged over about 0.1 eV, is highest (1.05) at the lower end of that range. Within 1.5 eV of the Fermi level it is lowest (0.52) at +0.95 eV."]}, "run_times": {"this_property": ["Our DFT code, r²SCAN single point with density of states (4 atoms, 15×15×15 k-mesh, 27×27×27 k-mesh for the density of states): 35 s on 16 vCPUs (Intel Xeon)."]}}